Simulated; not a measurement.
{"formula": "CuSbTeO6", "space_group": "P-31c", "property": "magnetic ground state among collinear orders", "method": {"name": "r²SCAN", "program": "dft", "known_error": "On oxides and halides that come out as metals without a U in our tests, it told rightly whether a magnet has a net moment or is an antiferromagnet in 25 of 44, and gave moments to 32 of 38 that have no magnetic order. Its competing phases and elements may have used any of our builds. Put on one zero, their energies agreed within 0.13 meV per atom in nine of ten, but about one magnetic run in fifty ended in another state."}, "notes": ["The moments are spins alone, and a site's is that within a sphere whose radius is about 0.4 of its atom's shortest bond.", "The values with spin–orbit coupling rest on a further run, with no atom moved and the spins started along c. All the others leave it out.", "r²SCAN binds monovalent Cu in oxides too weakly against divalent Cu and the metal, by about 0.1 eV for each Cu atom in our test against measurement. So it makes Cu₂O unstable against CuO and Cu, though the real one is stable.", "Without a U, r²SCAN can turn an insulating oxide or halide with moments into a metal.", "r²SCAN can give a metal moments that are too large, or that the real one lacks, and can choose the wrong order."], "caution": "Some of these results are doubtful; see the notes after them.", "values": {"magnetic_order": "ferromagnetic", "kind_of_order_is_decided_in_this_method": false, "net_moment_μB_per_formula_unit": 0.09, "magnetisation_T": 0.01, "site_moments_μB": {"Cu": 0.11}, "spin_polarisation_at_fermi_level_percent": -89, "with_spin_orbit": {"net_spin_moment_μB_per_formula_unit": 0.09}, "without_it_on_the_same_k_points": {"net_spin_moment_μB_per_formula_unit": 0.09}, "list_of_orders": [{"order": "parallel spins", "energy_meV_per_magnetic_atom": 0}, {"order": "no moments", "energy_meV_per_magnetic_atom": 2.9}]}, "structure": {"cell": {"a": 5.221, "c": 9.278}, "sites": [["Cu", "2b", 0, 0, 0], ["Sb", "2c", "1/3", "2/3", 0.25], ["Te", "2d", "2/3", "1/3", 0.25], ["O", "12i", 0.0069, 0.3632, 0.6347]], "relaxed_in": "r²SCAN", "starting_structure": "a calculated one from the Alexandria database"}, "ground_state": {"method": "r²SCAN", "program": "dft", "energy_above_hull_meV_per_atom": 121}, "notes_on_the_results": {"notes": ["By their coarse meshes of k-points, the list's energies can be several meV off.", "The polarisation is averaged over about 0.1 eV, and is negative since it favours the minority spin.", "In a separate calculation of its elastic constants at 0 K, a strain lowered the structure's energy, so it came out mechanically unstable. These values are for it undistorted.", "The magnetic order is undecided, since the lowest states are too close to rank with confidence. The values are for one of them.", "This is the lowest state found from six collinear starts. The list's distances and energies, per Cu, are from rougher runs with fewer k-points, on the structure relaxed from parallel spins. With the full k-points, and relaxed only where that promised a gain, the best other state lies 3.5 meV per Cu higher."]}}